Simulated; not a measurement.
{"formula": "Y4AlSe2S", "space_group": "P2/m", "property": "relaxed structure and formation energy", "method": {"name": "r²SCAN", "program": "dft", "known_error": "On compounds other than oxides and halides in our tests, it missed measured formation enthalpies by 0.06 eV per atom and volumes by 1.6% on average. Its competing phases and elements may have used any of our builds. Put on one zero, their energies agreed within 0.13 meV per atom in nine of ten, but about one magnetic run in fifty ended in another state."}, "notes": ["A learned potential took the relaxation's first steps, and DFT finished it. No distortion of lower symmetry was looked for, except any that an order of spins or orbitals brings, so the crystal may be unstable against one.", "The hull is built from a list of measured and predicted phases of these elements, in the same method. Most of those were relaxed by a learned potential and then loosely by DFT, which in a few left the potential's cell as it was.", "In our tests the cohesive energies of 22 transition metals missed by 0.4 eV per atom on average, and a compound carries its elements' errors in proportion.", "The states at the Fermi level are averaged over about 0.1 eV.", "A label such as Y1 counts that element's sites, in the structure's order.", "The formation energy is relative to hcp Y (ferromagnetic in r²SCAN, unlike the real metal; the moments lower that metal by about 40 meV per Y atom), fcc Al, trigonal Se and orthorhombic S₈.", "Our list of phases has no other structure of this formula, so none was compared."], "structure": {"cell": {"a": 7.145, "b": 3.97, "c": 7.197, "beta": 108.46}, "sites": [["Y", "2m", 0.2549, 0, 0.7643], ["Y", "2n", 0.2522, 0.5, 0.2464], ["Al", "1a", 0, 0, 0], ["Se", "1f", 0, 0.5, 0.5], ["Se", "1g", 0.5, 0, 0.5], ["S", "1e", 0.5, 0.5, 0]], "relaxed_in": "r²SCAN", "before_relaxation": {"source": "a calculated one from the Alexandria database", "space_group": "P2/m", "cell": {"a": 7.148, "b": 3.984, "c": 7.206, "beta": 108.57}, "sites": [["Y", "2m", 0.2572, 0, 0.7647], ["Y", "2n", 0.2533, 0.5, 0.2473], ["Al", "1a", 0, 0, 0], ["Se", "1f", 0, 0.5, 0.5], ["Se", "1g", 0.5, 0, 0.5], ["S", "1e", 0.5, 0.5, 0]]}}, "values": {"formation_energy_eV_per_atom": -1.659, "energy_above_hull_meV_per_atom": 65, "cohesive_energy_eV_per_atom": 5.17, "band_gap_eV": 0.0, "states_at_fermi_level_per_eV_per_atom": 0.36, "unenhanced_sommerfeld_coefficient_mJ_per_K2_per_mol_of_atoms": 0.84, "density_g_per_cm3": 4.91, "volume_Å3_per_atom": 24.2, "magnetic_order": "none", "dimensions_of_bonding": 3, "is_polar": false, "nearest_neighbours_Å": {"Y–S": 2.83, "Y–Al": 2.86, "Y–Se": 2.89}, "neighbours": {"Y1": "2 S at 2.83 Å, 1 Al at 2.86 Å and 3 Se (2 at 2.95 and 1 at 2.97 Å)", "Y2": "1 S at 2.88 Å, 2 Al at 2.88 Å and 3 Se (2 at 2.89 and 1 at 2.94 Å) [YSSe₃, with angles of 87, 89, 91 and 180°]", "Al": "6 Y (2 at 2.86 and 4 at 2.88 Å) [octahedron]", "Se1": "6 Y (2 at 2.94 and 4 at 2.95 Å)", "Se2": "6 Y (4 at 2.89 and 2 at 2.97 Å)", "S": "6 Y (4 at 2.83 and 2 at 2.88 Å)"}, "shortest_distances_of_other_pairs_Å": {"Y–Y": 3.97, "Al–Al": 3.97}, "lowest_mixture_of_other_formulas": [{"formula": "Y2AlSe", "space_group": "Cmcm", "share_of_atoms": 0.5, "formation_energy_eV_per_atom": -1.295, "structure_is_from": "Alexandria"}, {"formula": "Y2SeS", "space_group": "R-3m", "share_of_atoms": 0.5, "formation_energy_eV_per_atom": -2.153, "structure_is_from": "Alexandria"}], "energy_above_that_mixture_meV_per_atom": 65}, "notes_on_the_results": {"notes": ["Through its 3 Se and 2 S, Y1 shares edges with 8 Y, and corners with 9 Y (Y–S/Se–Y 89 to 180°). Through its 3 Se and 1 S, Y2 shares edges with 5 Y, and corners with 10 Y (Y–Se/S–Y 87 to 180°). That count leaves out Al.", "No lower state came from starting with parallel spins."]}, "run_times": {"relaxation_and_ground_state": ["The learned potential PET-MAD, first guess at the structure, which DFT may not use (8 atoms): 10 s on 4 vCPUs (AMD EPYC).", "r²SCAN single point, 4 runs (8 atoms): from 9 s (168 k-points, light settings) to 19 s (168 k-points, spin-polarised, light settings) on 4 vCPUs (AMD EPYC), summing to 53 s.", "r²SCAN single point (8 atoms, 432 k-points): 8 s on 16 vCPUs (AMD EPYC).", "r²SCAN relaxation, 2 runs (8 atoms): 14 s (200 k-points, 5 steps) and 14 s (432 k-points, 4 steps) on 16 vCPUs (AMD EPYC).", "r²SCAN single point with band energies (8 atoms, 240 k-points, bands at 327 k-points): 10 s on 16 vCPUs (AMD EPYC).", "Together these used 16 vCPU-minutes."]}}